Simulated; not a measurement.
{"formula": "BiZrCl2", "space_group": "P-1", "property": "refractive index and optical absorption", "method": {"name": "r²SCAN+rVV10 by independent particles, moved to HSE06's gap, without excitons, local fields, phonons or spin–orbit coupling", "program": "dft", "known_error": "In our tests on 54 crystals with direct gaps over 1.2 eV, it missed the refractive index measured below the gap by 3% on average, while Abbe numbers were about a quarter too high, and absorption near the edge was often only half the measured."}, "notes": ["Local fields would lower the index and the absorption most for light polarised perpendicular to its chains. If p, d or f levels of Bi form a band edge, spin–orbit coupling mixes them, which can brighten a weak or forbidden transition, though not one that parity forbids, and can shrink the spread between polarisations.", "Coordinates of k are in the reciprocal axes of the conventional cell.", "The remaining notes are on the crystal's structure and ground state.", "Without spin–orbit coupling, the gap in r²SCAN+rVV10 of a compound of Pb, Bi or Po can be far wider than the real one, as it is in PbTe and Bi₂Te₃."], "caution": "The crystal's structure or ground state is in some doubt; see the notes after the results.", "structure": {"cell": {"a": 3.309, "b": 7.742, "c": 8.814, "alpha": 76.7, "beta": 80.26, "gamma": 79.24}, "sites": [["Bi", "2i", 0.0859, 0.1011, 0.121], ["Zr", "2i", 0.259, 0.2388, 0.743], ["Cl", "2i", 0.1392, 0.7574, 0.4842], ["Cl", "2i", 0.3673, 0.5332, 0.1921]], "relaxed_in": "r²SCAN+rVV10", "starting_structure": "a calculated one from the Alexandria database"}, "values": {"refractive_index_at_long_wavelengths": 3.44, "electronic_permittivity": 12.4, "refractive_index_at_589_nm": 2.89, "refractive_index_at_589_nm_by_polarisation": {"along a": 3.31, "at 39° from c": 2.56, "at 50° from b": 2.81}, "birefringence_at_long_wavelengths": 1.809, "birefringence_at_589_nm": 0.748, "abbe_number": null, "onset_of_direct_absorption_at_1_per_μm_eV": 0.93, "onset_above_band_gap_eV": 0.15, "onset_of_direct_absorption_at_10_per_μm_eV": 1.39, "direct_absorption_at_589_nm_per_μm": 43, "efficiency_of_an_ideal_solar_cell_0.5_μm_thick_by_direct_absorption_percent": 23.0}, "ground_state": {"method": "r²SCAN+rVV10", "program": "dft", "energy_above_hull_meV_per_atom": 56, "magnetic_order": "none"}, "notes_on_the_results": {"notes": ["Every transition is moved up by 0.25 eV, which makes the least direct gap 0.87 eV, as in HSE06. The band gap in HSE06 is 0.78 eV, and without phonons nothing is absorbed between the two.", "The transition across r²SCAN+rVV10's least direct gap, at a point near k = (0.17, 0.56, 0.02), is weak: its Kane energy 2|p|²/m is 0.09 eV, as a mean over polarisations. The first transition at that point whose mean Kane energy is 1 eV or more lies 1.00 eV higher.", "Some polarisation reaches 1 per μm at 0.88 eV, and at 1.35 eV all of them do, a spread of 0.47 eV. The first polarisation lies at 50° from c and the last at 39° from b, 84° apart.", "Up to 8 eV, the mean ε₂, smoothed by 0.1 eV, has peaks of 20 at 1.9 eV, 8.0 at 4.2 eV, 5.2 at 5.7 eV and 6.6 at 7.5 eV.", "Light of 589 nm lies above the direct gap, so the index there is the real part of a complex one, which we haven't tested and which can change fast with the wavelength. The mean index doesn't rise from 656 nm to 486, where it is 4.23 and 2.79, so it has no Abbe number.", "The mean indices, the absorption, its onsets and the efficiency are from n and k averaged over the three principal polarisations, whose permittivities are the eigenvalues of the complex tensor. The electronic permittivity is the mean of those eigenvalues in the static limit, and so needn't be the mean index squared. At 589 nm the three polarisations have indices of 2.56, 2.80 and 3.32, and coefficients 4πk/λ of 5.9, 8.9 and 115 per μm. The onsets that are given for single polarisations are for linear ones, which needn't be these. Where the polarisations differ much, a real film or powder can be far from their mean, depending on its grains' size and orientation. Strong transitions at lower photon energies push at least one polarisation's ε₁ near or below zero there. Local fields and those transitions' lifetimes would move and weaken that resonance, so the values at this wavelength are only rough.", "Sunlight (AM1.5G) offers 55.5 mA/cm² above the band gap of 0.78 eV, of which a film 500 nm thick on a mirror, with no reflection at its front, absorbs 50.1 by direct transitions. With only the radiative loss of a perfect absorber with that gap, a film's efficiency would be 23.0%.", "The onsets share the error of HSE06's gap. In our tests on 27 semiconductors to which it gave under 1 eV, HSE06 missed the measured gap by 0.2 eV on average.", "The remaining notes are on the crystal's structure and ground state.", "Started from a learned potential's guess instead, DFT relaxes the crystal into another form, with space group P-1 and 25.81 Å³ per atom, which is 13 meV per atom lower, and which the energy above the hull doesn't count."]}, "run_times": {"this_property": ["HSE06 single point with band energies (8 atoms, 81 k-points, bands at 13 k-points): 13 s on 16 vCPUs (AMD EPYC).", "r²SCAN+rVV10 single point with independent-particle optics (8 atoms, 176 k-points, 90 bands, k·p interpolation between the k-points): 30 s on 16 vCPUs (Intel Xeon).", "r²SCAN+rVV10 single point with independent-particle optics (8 atoms, 176 k-points, 1 k-point for the optics, 23 empty bands): 22 s on 16 vCPUs (Intel Xeon).", "Together these used 17 vCPU-minutes."]}}